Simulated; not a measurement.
{"formula": "La2Ti2O7", "space_group": "Cmc2_1", "property": "spontaneous polarisation and its reversal", "method": {"name": "r²SCAN, by the Berry phase along a path from a relaxed non-polar structure, at 0 K", "program": "The DFT code, with our own scripts for that structure, the path, the branch and the barrier", "known_error": "In our tests on 22 ferroelectric phases, the polarisation at 0 K was typically 28% from the one measured at finite temperature and usually too high, by half or more in all five with barriers under 5 meV per atom. At worst it was 6.6 times the measured one in SrBi₂Ta₂O₉ and 3.5 times in Sn₂P₂S₆, or 1.9 and 2.3 times other published values, which we took up only after seeing those misses. No measurement tests the barrier or the field."}, "notes": ["The polarisation is the change from the reference, a non-polar structure halfway to the reversed crystal, on the one branch that the Berry phase follows over 7 points of a path from there to the crystal, which are interpolated and not relaxed. It is the charge that this route carries, and one that moves other atoms, or turns whole molecules, can give another size or the opposite sign.", "The reference was relaxed with its symmetry held, and is given with its own axes, origin and order of sites.", "The reference is the top of the path. Another route could be easier.", "The ideal field comes from the path's steepest slope of the energy against the polarisation, with the whole crystal turning over at once. Real crystals switch at far lower fields, by moving the walls between domains, if they don't break down first.", "Of two possible references that were found, DFT was given only the one that a learned potential, PET-OMat, chose after relaxing each itself. No value here is the potential's.", "The remaining notes are on the crystal's structure and ground state.", "A real form can lie above another if it is made at high pressure or temperature. DFT can also misrank two forms, as r²SCAN puts rutile above anatase, and hcp Co above bcc.", "In a wide-gap oxide of Ti, V, Nb, Ta, Mo or W, the gap in r²SCAN is typically 0 to 15% below the measured edge of absorption, by our tests."], "caution": "The crystal's structure or ground state is in some doubt; see the notes after the results.", "values": {"spontaneous_polarisation_μC_per_cm2": 39.9, "switching_barrier_upper_bound_meV_per_atom": 16.4, "polar_well_depth_upper_bound_meV_per_atom": 16.4, "ideal_switching_field_upper_bound_MV_per_cm": 8.0, "its_components_along_the_axes_μC_per_cm2": {"c": -39.9}, "quanta_between_branches_μC_per_cm2": {"c": 32.0}, "shifts_along_the_polarisation_Å": {"La1": 0.01, "La2": 0.47, "Ti1": 0.24, "Ti2": 0.02, "O1": -0.15, "O2": 0.01, "O3": 0.39, "O4": 0.37, "O5": -0.39, "O6": -0.3, "O7": 0.07}, "reference_band_gap_eV": 2.85, "reference_energy_above_the_crystal_meV_per_atom": 16.4, "reference_structure": {"space_group": "Cmcm", "cell": {"a": 3.922, "b": 25.98, "c": 5.515}, "sites": [["La", "4c", 0, 0.2921, 0.25], ["La", "4c", 0, 0.5548, 0.25], ["Ti", "4c", 0, 0.161, 0.25], ["Ti", "4c", 0, 0.9436, 0.25], ["O", "4a", 0, 0, 0], ["O", "4c", 0, 0.4523, 0.25], ["O", "4c", 0, 0.6541, 0.25], ["O", "8f", 0, 0.1016, 0.0123], ["O", "8f", 0, 0.2114, 0.0076]]}}, "measured": ["Measured on La2Ti2O7 (P21): spontaneous polarisation 5 μC/cm² (single crystal, 298 K, loop not fully saturated, D-E hysteresis loop).", "Measured on La2Ti2O7 (P21): spontaneous polarisation 5 μC/cm²."], "structure": {"cell": {"a": 3.907, "b": 25.595, "c": 5.585}, "sites": [["La", "4a", 0, 0.0524, 0], ["La", "4a", 0, 0.2021, 0.4172], ["Ti", "4a", 0, 0.337, 0.4585], ["Ti", "4a", 0, 0.4391, 0.9979], ["O", "4a", 0, 0.0497, 0.5286], ["O", "4a", 0, 0.1535, 1.0008], ["O", "4a", 0, 0.2805, 0.6737], ["O", "4a", 0, 0.2977, 0.1939], ["O", "4a", 0, 0.3829, 0.8103], ["O", "4a", 0, 0.4078, 0.3178], ["O", "4a", 0, 0.4889, 0.7387]], "relaxed_in": "r²SCAN", "starting_structure": "a measured one from the Crystallography Open Database"}, "ground_state": {"method": "r²SCAN", "program": "dft", "energy_above_hull_meV_per_atom": 6, "magnetic_order": "none"}, "notes_on_the_results": {"notes": ["The shifts of the crystal's sites run from the reference to the crystal, and are measured from the mean of the O atoms. The largest shift in any direction is 0.56 Å, of O.", "The path has a gap at every point that was calculated.", "The remaining notes are on the crystal's structure and ground state.", "The crystal lies 6 meV per atom above another structure of this formula, a measured one (COD 1001022) in space group P2_1."]}, "run_times": {"this_property": ["The learned potential PET-OMat, screening of polarisation-switching paths (22 atoms, 2 paths): 13 s on 4 vCPUs (AMD EPYC).", "r²SCAN relaxation (22 atoms, 40 k-points, 14 steps): 39 s on 16 vCPUs (AMD EPYC).", "r²SCAN single point (22 atoms, 160 k-points): 6 s on 16 vCPUs (AMD EPYC).", "r²SCAN single point with band energies (22 atoms, 40 k-points, bands at 62 k-points): 8 s on 16 vCPUs (AMD EPYC).", "r²SCAN single point with band energies (22 atoms, 40 k-points, bands at 16 k-points): 12 s on 4 vCPUs (AMD EPYC).", "r²SCAN single point with Berry-phase polarisation, 7 runs (22 atoms, 245 k-points): 34 s to 1.9 min each on 16 vCPUs, summing to 6.2 min.", "Together these used 1.9 vCPU-hours."]}}